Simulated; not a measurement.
{"formula": "InGa14Al", "space_group": "Amm2", "property": "relaxed structure and formation energy", "method": {"name": "r²SCAN", "program": "dft", "known_error": "On alloys and other crystals with few anions or none in our tests, it missed measured formation enthalpies by 0.05 eV per atom and volumes by 1.5% on average. Its competing phases and elements may have used any of our builds. Put on one zero, their energies agreed within 0.13 meV per atom in nine of ten, but about one magnetic run in fifty ended in another state."}, "notes": ["DFT took every step of the relaxation. No distortion of lower symmetry was looked for, except any that an order of spins or orbitals brings, so the crystal may be unstable against one.", "The hull is built from a list of measured and predicted phases of these elements, in the same method. Most of those were relaxed by a learned potential and then loosely by DFT, which in a few left the potential's cell as it was.", "The states at the Fermi level are averaged over about 0.1 eV.", "A label such as Ga1 counts that element's sites, in the structure's order.", "The formation energy is relative to tetragonal In, α-Ga and fcc Al.", "Our list of phases has no other structure of this formula, so none was compared."], "structure": {"cell": {"a": 5.754, "b": 8.903, "c": 11.417}, "sites": [["In", "2a", 0, 0, 0], ["Ga", "2a", 0, 0, 0.254], ["Ga", "2a", 0, 0, 0.4953], ["Ga", "2b", 0.5, 0, -0.0007], ["Ga", "2b", 0.5, 0, 0.2402], ["Ga", "2b", 0.5, 0, 0.4886], ["Ga", "2b", 0.5, 0, 0.7522], ["Ga", "8f", 0.2519, 0.247, 0.3634], ["Ga", "8f", 0.2549, 0.2349, 0.6179], ["Al", "2a", 0, 0, 0.7404]], "relaxed_in": "r²SCAN", "before_relaxation": {"source": "a calculated one from the Alexandria database", "space_group": "Amm2", "cell": {"a": 6.297, "b": 8.047, "c": 12.091}, "sites": [["In", "2a", 0, 0, 0], ["Ga", "2a", 0, 0, 0.2512], ["Ga", "2a", 0, 0, 0.4981], ["Ga", "2b", 0.5, 0, 0.0002], ["Ga", "2b", 0.5, 0, 0.2425], ["Ga", "2b", 0.5, 0, 0.4944], ["Ga", "2b", 0.5, 0, 0.7551], ["Ga", "8f", 0.2533, 0.2446, 0.3685], ["Ga", "8f", 0.2562, 0.2389, 0.6252], ["Al", "2a", 0, 0, 0.745]]}}, "values": {"formation_energy_eV_per_atom": 0.141, "energy_above_hull_meV_per_atom": 141, "cohesive_energy_eV_per_atom": 2.72, "band_gap_eV": 0.0, "states_at_fermi_level_per_eV_per_atom": 0.35, "unenhanced_sommerfeld_coefficient_mJ_per_K2_per_mol_of_atoms": 0.84, "density_g_per_cm3": 6.35, "volume_Å3_per_atom": 18.28, "magnetic_order": "none", "dimensions_of_bonding": 3, "is_polar": true, "nearest_neighbours_Å": {"Ga–Ga": 2.75, "Ga–Al": 2.8, "In–Ga": 2.88}, "neighbours": {"In": "11 Ga at 2.88 to 3.10 Å and 1 Al at 2.96 Å [cuboctahedron]", "Ga1": "11 Ga at 2.75 to 3.18 Å and 1 In at 2.90 Å [cuboctahedron]", "Ga2": "11 Ga at 2.75 to 3.03 Å and 1 Al at 2.80 Å [cuboctahedron]", "Ga3": "10 Ga at 2.75 to 3.08 Å and 2 In at 2.88 Å [cuboctahedron]", "Ga4": "12 Ga at 2.75 to 3.08 Å [cuboctahedron]", "Ga5": "12 Ga at 2.84 to 3.01 Å [cuboctahedron]", "Ga6": "10 Ga (1 at 2.82, 8 at 2.95 and 1 at 3.01 Å) and 2 Al at 2.88 Å [cuboctahedron]", "Ga7 and Ga8": "10 Ga at 2.81 to 3.18 Å, 1 Al at 2.91 to 3.02 Å and 1 In at 3.09 to 3.10 Å [cuboctahedron]", "Al": "11 Ga at 2.80 to 3.02 Å and 1 In at 2.96 Å [cuboctahedron]"}, "lowest_mixture_of_other_formulas": [{"formula": "Ga", "share_of_atoms": 0.875}, {"formula": "Al", "share_of_atoms": 0.062}, {"formula": "In", "share_of_atoms": 0.062}], "energy_above_that_mixture_meV_per_atom": 141}, "notes_on_the_results": {"notes": ["No moments survive from a start with parallel spins."]}, "run_times": {"relaxation_and_ground_state": ["The learned potential PET-MAD, first guess at the structure, which DFT may not use (16 atoms): 13 s on 4 vCPUs (AMD EPYC).", "r²SCAN single point, 5 runs (16 atoms): from 17 s (96 k-points, light settings) to 34 s (96 k-points, spin-polarised, light settings) on 4 vCPUs (AMD EPYC), summing to 2.2 min.", "r²SCAN single point, 2 runs (16 atoms): 18 s (120 k-points, spin-polarised, light settings) and 32 s (756 k-points) on 16 vCPUs (AMD EPYC).", "r²SCAN relaxation, 6 runs (16 atoms): from 16 s (75 k-points, 5 steps) to 90 s (720 k-points, 7 steps) on 16 vCPUs (AMD EPYC), summing to 3.9 min.", "r²SCAN single point with band energies (16 atoms, 180 k-points, bands at 137 k-points): 27 s on 16 vCPUs (AMD EPYC).", "Together these used 93 vCPU-minutes."]}}